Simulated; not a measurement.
{"material": "amorphous In₄₉Zn₂₂Sn₁₇W₁₂ oxide", "family": "amorphous oxide semiconductors", "design": {"base": "In", "second": "Zn", "second_percent": 22, "third": "Sn", "third_percent": 17, "fourth": "W", "fourth_percent": 12}, "nominal_atomic_percent": {"In": 18.46, "O": 62.34, "Sn": 6.4, "W": 4.52, "Zn": 8.29}, "method": "One cell of this glass, which learned potentials quenched from the melt and DFT then relaxed. One cell's values scatter about the glass's. Springs kept the hot anions from pairing. So fast a quench leaves more disorder than a real glass has, and the composition may really crystallise or unmix. VASP then calculated the cells in r²SCAN+rVV10 at one k-point, without spin. A cell counts as relaxed if no force is over 0.15 eV/Å. A learned potential proposes how the ions follow a strain or a field, and directions in which it slides are pinned. That can leave one cell's modulus a fifth too high. The moduli are Voigt's averages, an upper bound. Neighbours are counted within 1.32 times the cation's usual distance to its three nearest anions, and their means are over the cations. The mean bond length averages each kind of bond's median. The formation energy is from the elements' crystals and molecules, whose runs had their own cutoff and k-meshes, with no correction. The electrons' responses are plain r²SCAN's. ε∞ is from our DFT code, by perturbation theory on a 3×3×3 mesh, with the cells as VASP had relaxed them. The ions' part of κ is VASP's, with Born charges from a finite field at one k-point. The spectrum is VASP's, of independent electrons on a 3×3×3 mesh, with the empty bands raised by HSE06's shift. Tauc's line is fitted where α is 30,000 to 200,000 per cm, and no gap is given where it ends well below the cells' lowest transitions. The index is at 633 nm, from our DFT code's ε∞, with that spectrum's dispersion.", "check_against_measurements": {"summary": "Against measurements on dense films and bulk glasses of oxides and oxynitrides, this method's mean error, and its root-mean-square error in a change, were: density 1% low and 5% (45 cases); Young's modulus 18% low and 21% (29 cases); index 1% high and 3% (34 cases); dielectric constant κ 3% low and 37% (76 cases); Tauc gap 13% low and 23% (31 cases, and 1 with no value). Over amorphous materials of all sorts, they were 1% high and 2% for 50 bond lengths, and 1% high and 13% for 53 coordination numbers. No formation energy or thermal conductivity was compared. Those cases had ε∞ from VASP's finite field at one k-point, so the index and κ with our DFT code's ε∞ haven't been compared with measurements.", "properties": {"density": {"bar": "met", "least_change_taken_as_resolved": "12%"}, "Young's modulus": {"bar": "missed, with an error in a change of 21% (23% among films), against a bar of 11% and 64% for predicting no change", "least_change_taken_as_resolved": "26%"}, "refractive index": {"bar": "missed, with an error in a change of 4.1% among films, against a bar of 3.5% and 19% for predicting no change", "least_change_taken_as_resolved": "7%"}, "dielectric constant κ": {"bar": "missed, with an error in a change of 37% (45% among films), against a bar of 15% and 90% for predicting no change", "least_change_taken_as_resolved": "57%"}, "mean bond length": {"bar": "missed, with an error in a change of 2.7% among films, against a bar of 2% and 22% for predicting no change", "least_change_taken_as_resolved": "4%"}, "mean coordination number": {"bar": "missed, with an error in a change of 13% (15% among films), against a bar of 10% and 69% for predicting no change", "least_change_taken_as_resolved": "17%"}}}, "atoms_in_the_cell": {"In": 18, "O": 61, "Sn": 7, "W": 4, "Zn": 8}, "density_g_per_cm3": 6.846, "youngs_modulus_gpa": 103.48, "mean_coordination": 5.514, "mean_bond_length_angstrom": 2.087, "formation_energy_ev_per_atom": -1.826, "static_dielectric_constant": 17.957, "refractive_index": 2.161, "tauc_gap_ev": 2.894, "bulk_modulus_gpa": 111.923, "shear_modulus_gpa": 38.442, "electronic_dielectric_constant": 4.44, "hse06_gap_between_levels_at_gamma_ev": 2.765, "failures": [], "structure_from_the_learned_potential": {"cubic_cell_side_angstrom": 10.802, "positions_angstrom": {"In": [[10.302, 6.521, 4.933], [5.47, 3.053, 4.233], [7.411, 2.791, 8.559], [4.633, 5.178, 9.005], [4.37, 2.253, 7.143], [8.336, 8.725, 10.75], [9.844, 7.094, 8.054], [8.788, 1.304, 0.275], [7.92, 1.366, 5.143], [3.258, 10.544, 1.666], [1.319, 6.15, 10.489], [2.551, 7.258, 7.656], [6.384, 3.444, 1.133], [2.228, 8.065, 4.349], [6.505, 0.093, 2.31], [5.037, 6.622, 4.997], [7.853, 8.806, 5.605], [3.07, 10.726, 8.463]], "O": [[4.742, 3.894, 10.602], [6.869, 10.252, 4.255], [9.399, 5.472, 6.514], [2.319, 8.853, 2.376], [9.756, 8.18, 6.195], [6.951, 7.455, 4.363], [9.555, 9.279, 8.908], [7.446, 5.277, 1.235], [5.08, 9.662, 0.935], [2.161, 9.926, 10.341], [10.692, 5.199, 9.057], [8.239, 10.374, 1.176], [10.45, 5.607, 0.891], [7.991, 7.868, 1.86], [5.851, 1.499, 5.75], [6.267, 4.883, 5.077], [3.735, 3.302, 5.378], [7.78, 4.806, 8.734], [5.45, 6.907, 9.8], [8.822, 10.653, 6.317], [0.269, 4.662, 4.253], [4.612, 6.545, 7.12], [6.422, 1.43, 0.714], [4.171, 8.554, 4.989], [1.387, 7.112, 6.009], [7.814, 0.983, 9.211], [8.73, 5.696, 3.588], [7.097, 2.124, 3.282], [9.949, 2.052, 4.872], [10.62, 0.596, 10.298], [4.685, 3.663, 2.386], [2.514, 2.351, 8.274], [5.659, 3.806, 7.749], [1.565, 2.187, 4.064], [3.463, 0.369, 6.337], [1.006, 10.273, 7.953], [3.422, 1.368, 0.509], [7.293, 7.108, 7.153], [6.793, 9.316, 9.379], [8.74, 6.972, 9.83], [6.2, 9.528, 6.77], [1.245, 4.071, 6.623], [5.488, 6.374, 2.686], [3.145, 5.953, 4.193], [10.553, 2.693, 8.348], [10.102, 2.597, 2.068], [2.127, 4.212, 2.336], [1.139, 0.464, 2.177], [1.119, 10.007, 4.689], [10.611, 8.915, 0.57], [1.64, 3.747, 10.39], [9.744, 10.757, 3.291], [8.118, 3.102, 6.537], [8.29, 3.244, 10.707], [3.103, 6.547, 0.663], [0.227, 7.623, 3.377], [3.805, 8.763, 8.393], [0.917, 7.757, 9.076], [4.863, 0.882, 8.67], [2.546, 5.385, 8.664], [4.208, 0.38, 3.564]], "Sn": [[8.98, 5.113, 10.405], [0.328, 9.364, 2.478], [3.158, 3.216, 0.875], [2.146, 4.182, 4.639], [7.386, 5.089, 6.738], [5.061, 10.375, 5.292], [5.728, 8.054, 8.155]], "W": [[1.218, 3.631, 8.491], [10.771, 1.496, 3.294], [7.365, 6.489, 2.734], [0.433, 9.825, 9.734]], "Zn": [[8.025, 10.312, 8.068], [2.486, 0.598, 4.681], [10.081, 3.593, 6.17], [4.445, 7.91, 0.349], [5.81, 0.156, 10.147], [3.688, 5.667, 2.277], [10.749, 9.951, 6.258], [0.11, 4.562, 2.34]]}}, "structure_relaxed_by_dft": {"cubic_cell_side_angstrom": 10.757, "positions_angstrom": {"In": [[10.186, 6.409, 4.895], [5.444, 3.067, 4.17], [6.858, 2.672, 8.654], [4.537, 5.252, 9.087], [4.269, 2.335, 6.997], [8.405, 8.738, 10.677], [9.809, 7.009, 7.984], [9.136, 1.388, 0.153], [7.839, 1.371, 5.149], [3.312, 10.454, 1.663], [1.32, 6.085, 10.447], [2.549, 7.383, 7.625], [6.478, 3.367, 1.23], [2.17, 7.984, 4.328], [6.593, 0.082, 2.259], [4.968, 6.614, 5.049], [7.789, 8.755, 5.579], [3.223, 0.155, 8.686]], "O": [[4.838, 3.751, 10.467], [6.846, 10.253, 4.226], [9.29, 5.349, 6.509], [2.329, 8.743, 2.34], [9.676, 8.089, 6.152], [6.784, 7.492, 4.295], [9.584, 9.271, 8.865], [7.348, 5.352, 1.187], [5.151, 9.552, 1.055], [2.252, 9.685, 10.341], [10.618, 5.11, 8.991], [8.261, 10.508, 1.016], [10.383, 5.576, 0.853], [7.984, 7.981, 1.862], [5.773, 1.523, 5.661], [6.205, 4.895, 5.029], [3.7, 3.334, 5.259], [7.594, 4.646, 8.808], [5.474, 6.939, 9.797], [8.808, 10.595, 6.273], [0.252, 4.666, 4.119], [4.526, 6.625, 7.151], [6.013, 1.41, 0.802], [4.089, 8.538, 4.99], [1.347, 7.033, 6.014], [7.915, 1.078, 9.228], [8.587, 5.752, 3.556], [7.106, 2.195, 3.224], [9.828, 2.095, 4.866], [0.126, 0.612, 10.192], [4.687, 3.691, 2.321], [2.546, 2.319, 8.286], [5.452, 3.964, 7.636], [1.516, 2.135, 4.154], [3.468, 0.397, 6.415], [1.134, 10.155, 7.884], [3.191, 1.222, 0.28], [7.197, 7.035, 7.114], [6.841, 9.332, 9.315], [8.679, 6.941, 9.733], [6.171, 9.508, 6.718], [1.283, 4.027, 6.572], [5.383, 6.575, 2.439], [3.128, 5.922, 4.144], [10.541, 2.64, 8.244], [10.127, 2.523, 2.034], [2.144, 4.034, 2.28], [1.172, 0.435, 2.235], [1.117, 9.923, 4.706], [10.568, 8.866, 0.534], [1.67, 3.717, 10.328], [9.7, 10.67, 3.29], [7.895, 2.991, 6.645], [8.306, 3.226, 0.119], [3.182, 6.336, 0.552], [0.172, 7.594, 3.383], [3.84, 8.924, 8.335], [0.907, 7.685, 9.03], [5.125, 1.164, 8.623], [2.481, 5.391, 8.577], [4.102, 0.404, 3.577]], "Sn": [[8.869, 5.082, 10.35], [0.345, 9.294, 2.424], [3.236, 3.097, 0.781], [2.081, 4.162, 4.574], [7.259, 4.993, 6.785], [5.005, 10.342, 5.263], [5.706, 8.086, 8.154]], "W": [[1.233, 3.651, 8.426], [10.716, 1.454, 3.349], [7.274, 6.581, 2.657], [0.578, 9.722, 9.616]], "Zn": [[8.11, 10.376, 8.057], [2.447, 0.555, 4.76], [9.875, 3.412, 6.421], [4.646, 7.705, 0.651], [5.97, 0.144, 10.128], [3.665, 5.555, 2.258], [10.698, 9.85, 6.231], [0.156, 4.435, 2.209]]}}, "run_times": ["r²SCAN response to a field in our DFT code, 3 runs (98 to 99 atoms): 29 to 34 s each on one H100."]}